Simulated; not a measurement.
{"material": "amorphous SiO₂/largely crystalline HfO₂ with an oxide layer of 50% Lu and 50% Nb", "family": "dipole layers between amorphous silica and largely crystalline hafnia", "design": {"dopant": "Nb", "codopant": "Lu", "share": 50}, "added_cations_1e14_per_cm2": {"Lu": 3.63, "Nb": 3.63}, "method": "Learned potentials made this structure. NEP89 quenched the two films, and PET-MAD relaxed them, and then, with every mass set to 25 u, melted the middle of the stack at 5000 K, held it at 3200 K for 4.5 ps, cooled it to 1400 K in 9 ps and then to 100 K, and relaxed it. r²SCAN at 500 eV (PAW, Γ point, dipole correction) then relaxed it for up to 12 steps, towards 0.12 eV/Å. Atoms tagged 0 stayed where the potentials put them, and those tagged 2 moved as one body. The undoped stacks' and crystalline oxides' values were calculated beforehand in the DFT code, with the same PAW files. A threshold shift is the vacuum step of a blank, which is the same stack with a layer of HfO₂, less this stack's.", "check_against_measurements": "This method missed its check: for six elements, differences between mean shifts were 0.32 V off, where 0.25 was allowed and predicting no change gives 0.44. That supports a large change's direction, and not its size. The other quantities are unchecked. No measured shift was compared for Lu. No measured shift was compared for Nb.", "limits": "There is no silicon channel, gate metal or fixed charge, and the layer was put at the interface by hand. The potentials have no explicit long-range electrostatics. PET-MAD's energies favour large dipoles more than r²SCAN's do, so it probably exaggerates differences between layers. The slab's free faces can set its gap. The melt's height is fixed by an assumed volume for each oxide, which the added thickness mostly repeats.", "note": "This is one small glass. Its step scatters from glass to glass by 0.6 to 1.2 V, depending on the layer, so only the mean of many is a prediction. A state's shares are as the DFT code divides it among the atoms, and another division would give other shares.", "zero_of_the_shifts": "The blank only adds HfO₂ to HfO₂, which should shift nothing, yet its vacuum step lies 0.26 ± 0.05 V from that of the stack with no layer, for an unknown cause. So the zero of these shifts is unsure by about that much, and those from the blank were mostly more negative than the measured ones.", "threshold_shift_of_all_cells_V": {"mean": 0.104, "standard_error": 0.074, "cells": 128, "mean_from_the_stack_with_no_layer": 0.369}, "r2SCAN": {"vacuum_step_hafnia_less_silica_eV": -1.186, "slab_gap_eV": 3.728, "highest_filled_state_shares": {"Si": 0.02, "O": 0.93, "Hf": 0.01, "Lu": 0.03, "Nb": 0.01}, "lowest_empty_state_shares": {"Si": 0.0, "O": 0.33, "Hf": 0.12, "Lu": 0.0, "Nb": 0.55}, "threshold_shift_V": -0.679, "largest_force_left_eV_per_angstrom": 0.061, "dopants": {"Lu": {"effective_coordination_number": 5.57, "oxygen_bond_angstrom": 2.219, "share_of_its_oxygens_on_Si": 0.64, "share_of_its_oxygens_on_Hf": 0.32}, "Nb": {"effective_coordination_number": 4.24, "oxygen_bond_angstrom": 1.896, "share_of_its_oxygens_on_Si": 0.33, "share_of_its_oxygens_on_Hf": 0.39}}, "Si_O_Si_bridges": 39, "oxygens_on_one_Si": 18, "O_O_bonds": 0}, "structure_from_the_learned_potentials": {"cell_angstrom": [10.5, 10.5, 29.0], "elements": "Si O O O O Si O Si O O O O O O O O Si O O O O Si Si O Si Si Si Si O O O O O O O O O Si O O O Si Si O O O Si O Si Si Si Si O O Si O O O O O O O Si Si O O Si Si O Si O O O O O O O Hf O O O O O O Hf Hf Hf Hf Hf Hf Hf O O Hf Hf Hf Hf Hf Hf Hf Hf Hf Hf O O O O O Hf O O O Hf O O Hf O O O O O O O O O O O O O Hf O O Hf O O O O O Hf O O O O O Lu O O Lu Lu O Nb O O O O O Nb O O Nb O Nb O O O O O Lu", "tags": "000001100110010111111111100010001000000110111110011101001001010011111110221112121112121112222121111112212212211121221112221222122211222211122112111111111111111111111111", "positions_angstrom": [[9.438, 1.567, 7.147], [3.667, 6.087, 7.306], [10.252, 8.343, 5.526], [7.912, 2.169, 7.3], [0.241, 3.894, 8.428], [0.855, 7.074, 11.339], [4.047, 2.015, 14.367], [0.986, 3.529, 7.054], [6.335, 0.138, 7.061], [6.854, 5.347, 10.825], [6.308, 0.184, 11.28], [3.45, 8.221, 8.829], [4.907, 9.695, 5.169], [1.717, 2.414, 10.105], [9.073, 8.654, 8.025], [8.241, 4.441, 12.815], [0.387, 6.487, 14.583], [3.72, 4.874, 11.061], [0.706, 5.538, 10.606], [2.704, 10.211, 15.014], [2.323, 7.572, 11.503], [6.364, 6.826, 10.382], [6.143, 10.225, 12.868], [0.352, 6.621, 12.869], [10.138, 4.955, 9.474], [6.342, 1.71, 7.416], [2.511, 9.424, 8.239], [1.383, 8.343, 5.73], [2.078, 1.046, 12.885], [2.467, 2.821, 7.177], [5.47, 8.047, 7.11], [5.261, 2.635, 6.6], [0.039, 7.837, 15.288], [9.355, 0.16, 6.366], [1.267, 4.969, 6.38], [10.402, 2.577, 6.291], [9.43, 6.233, 8.766], [3.481, 10.419, 5.581], [10.253, 1.352, 8.541], [1.785, 10.344, 9.34], [5.532, 6.437, 9.05], [2.72, 5.62, 6.06], [3.477, 8.811, 15.574], [7.068, 2.699, 11.146], [5.926, 1.737, 9.009], [5.397, 7.54, 11.394], [5.236, 2.731, 15.236], [7.583, 8.795, 5.781], [6.082, 9.27, 6.246], [5.956, 1.638, 10.631], [3.36, 0.661, 13.84], [9.117, 7.721, 9.342], [2.229, 6.995, 5.296], [0.125, 0.681, 11.218], [9.071, 9.065, 6.437], [2.196, 9.582, 5.011], [4.484, 4.17, 15.615], [1.453, 8.596, 7.336], [3.56, 4.339, 5.393], [7.679, 7.738, 10.054], [3.37, 10.364, 7.221], [10.288, 7.983, 10.475], [4.518, 7.212, 8.118], [3.714, 2.834, 6.08], [10.047, 2.313, 13.203], [9.179, 4.104, 10.501], [0.425, 0.958, 12.815], [7.726, 4.135, 11.33], [4.507, 2.1, 11.241], [0.813, 1.077, 9.778], [4.52, 10.344, 13.099], [3.457, 1.497, 5.15], [0.279, 9.814, 21.963], [3.784, 2.04, 22.171], [9.068, 8.653, 20.314], [9.037, 3.449, 20.389], [7.28, 8.527, 18.36], [7.282, 0.568, 23.551], [3.768, 3.408, 18.381], [7.278, 9.814, 21.964], [2.011, 3.405, 20.287], [5.311, 5.938, 19.7], [1.824, 5.753, 15.026], [5.53, 6.975, 23.982], [0.234, 4.729, 19.871], [3.782, 0.566, 23.55], [5.379, 2.159, 18.514], [9.169, 2.078, 17.763], [1.871, 7.421, 18.477], [2.03, 8.405, 22.447], [9.031, 3.158, 22.467], [9.029, 4.532, 23.936], [2.032, 1.718, 23.987], [7.311, 9.882, 19.906], [5.531, 8.405, 22.447], [0.246, 10.1, 19.71], [2.026, 2.1, 18.592], [8.602, 1.562, 14.648], [7.381, 4.511, 19.845], [3.632, 4.798, 19.87], [3.78, 9.916, 19.813], [7.28, 5.824, 23.561], [3.78, 5.825, 23.561], [5.734, 0.603, 19.735], [9.03, 6.974, 23.982], [5.529, 9.779, 23.914], [0.183, 3.26, 18.435], [2.029, 4.532, 23.936], [5.532, 3.157, 22.468], [2.314, 8.443, 16.669], [7.355, 2.937, 18.442], [0.605, 0.757, 17.9], [0.28, 5.824, 23.56], [10.307, 0.075, 14.026], [3.779, 4.565, 21.982], [0.282, 0.568, 23.55], [3.908, 8.211, 18.646], [0.102, 8.68, 18.2], [8.878, 0.596, 19.338], [0.28, 4.566, 21.98], [5.53, 4.533, 23.935], [7.281, 4.567, 21.981], [5.799, 6.058, 13.961], [0.281, 2.043, 22.171], [9.034, 9.777, 23.915], [2.029, 6.974, 23.98], [2.927, 5.716, 17.783], [3.781, 7.288, 22.165], [0.28, 7.288, 22.163], [9.031, 8.404, 22.447], [5.536, 3.442, 20.296], [5.554, 1.904, 16.571], [2.033, 3.157, 22.467], [9.032, 1.717, 23.989], [7.28, 7.288, 22.164], [7.283, 2.042, 22.172], [2.011, 5.988, 20.089], [1.962, 3.074, 16.539], [9.011, 7.225, 18.751], [5.534, 1.717, 23.989], [2.032, 9.78, 23.915], [1.925, 8.699, 20.145], [7.657, 7.032, 15.558], [3.776, 9.813, 21.962], [3.96, 6.662, 12.502], [3.676, 0.824, 18.348], [1.987, 3.748, 12.757], [7.719, 4.929, 14.868], [0.404, 9.732, 16.081], [3.738, 7.732, 14.382], [2.792, 4.633, 16.254], [9.88, 5.223, 14.644], [9.059, 5.93, 20.251], [9.034, 0.544, 16.317], [7.124, 0.686, 13.709], [8.785, 3.073, 15.995], [2.989, 3.265, 11.317], [6.519, 8.763, 13.459], [6.616, 3.104, 14.524], [5.682, 7.319, 18.438], [0.183, 6.144, 18.28], [6.047, 7.617, 14.943], [5.596, 8.672, 20.357], [7.439, 5.965, 18.359], [5.338, 6.701, 16.802], [1.927, 0.693, 20.112], [5.017, 9.102, 15.995], [10.407, 4.36, 12.694]]}, "structure_after_r2SCAN": {"cell_angstrom": [10.5, 10.5, 29.0], "elements": "Si O O O O Si O Si O O O O O O O O Si O O O O Si Si O Si Si Si Si O O O O O O O O O Si O O O Si Si O O O Si O Si Si Si Si O O Si O O O O O O O Si Si O O Si Si O Si O O O O O O O Hf O O O O O O Hf Hf Hf Hf Hf Hf Hf O O Hf Hf Hf Hf Hf Hf Hf Hf Hf Hf O O O O O Hf O O O Hf O O Hf O O O O O O O O O O O O O Hf O O Hf O O O O O Hf O O O O O Lu O O Lu Lu O Nb O O O O O Nb O O Nb O Nb O O O O O Lu", "tags": "000001100110010111111111100010001000000110111110011101001001010011111110221112121112121112222121111112212212211121221112221222122211222211122112111111111111111111111111", "positions_angstrom": [[9.438, 1.567, 7.147], [3.667, 6.087, 7.306], [10.252, 8.343, 5.526], [7.912, 2.169, 7.3], [0.241, 3.894, 8.428], [0.801, 7.062, 11.296], [3.975, 1.982, 14.015], [0.986, 3.529, 7.054], [6.335, 0.138, 7.061], [6.794, 5.28, 10.779], [6.246, 0.104, 11.133], [3.45, 8.221, 8.829], [4.907, 9.695, 5.169], [1.651, 2.394, 10.13], [9.073, 8.654, 8.025], [8.214, 4.402, 12.745], [0.271, 6.5, 14.498], [3.651, 4.79, 10.951], [0.639, 5.508, 10.614], [2.611, 10.22, 14.81], [2.282, 7.521, 11.42], [6.345, 6.773, 10.342], [6.014, 10.14, 12.704], [0.263, 6.647, 12.806], [10.102, 4.938, 9.457], [6.342, 1.71, 7.416], [2.511, 9.424, 8.239], [1.383, 8.343, 5.73], [1.954, 1.024, 12.694], [2.467, 2.821, 7.177], [5.47, 8.047, 7.11], [5.261, 2.635, 6.6], [-0.163, 7.829, 15.187], [9.355, 0.16, 6.366], [1.267, 4.969, 6.38], [10.402, 2.577, 6.291], [9.43, 6.233, 8.766], [3.481, 10.419, 5.581], [10.253, 1.352, 8.541], [1.794, 10.343, 9.34], [5.549, 6.397, 8.992], [2.72, 5.62, 6.06], [3.347, 8.814, 15.387], [7.046, 2.629, 11.132], [5.897, 1.753, 8.98], [5.334, 7.483, 11.312], [5.117, 2.69, 14.942], [7.583, 8.795, 5.781], [6.082, 9.27, 6.246], [5.916, 1.602, 10.585], [3.258, 0.604, 13.596], [9.092, 7.714, 9.332], [2.229, 6.995, 5.296], [-0.016, 0.606, 11.105], [9.071, 9.065, 6.437], [2.196, 9.582, 5.011], [4.344, 4.114, 15.317], [1.453, 8.596, 7.336], [3.56, 4.339, 5.393], [7.658, 7.696, 10.049], [3.37, 10.364, 7.221], [10.259, 7.996, 10.448], [4.518, 7.212, 8.118], [3.714, 2.834, 6.08], [9.955, 2.287, 13.061], [9.122, 4.057, 10.424], [0.297, 0.917, 12.678], [7.691, 4.078, 11.269], [4.472, 2.057, 11.19], [0.786, 1.048, 9.757], [4.38, 10.22, 12.873], [3.457, 1.497, 5.15], [0.035, 9.808, 21.616], [3.539, 2.034, 21.824], [8.816, 8.631, 19.97], [8.795, 3.433, 20.029], [7.03, 8.508, 18.033], [7.038, 0.562, 23.204], [3.547, 3.424, 17.981], [7.034, 9.808, 21.617], [1.808, 3.399, 19.94], [5.103, 5.922, 19.441], [1.716, 5.789, 14.92], [5.286, 6.969, 23.635], [-0.006, 4.742, 19.536], [3.537, 0.56, 23.203], [5.146, 2.145, 18.189], [8.945, 2.088, 17.525], [1.631, 7.407, 18.184], [1.786, 8.399, 22.1], [8.787, 3.152, 22.12], [8.784, 4.526, 23.589], [1.787, 1.712, 23.64], [7.082, 9.87, 19.565], [5.286, 8.399, 22.1], [0.011, 10.088, 19.412], [1.797, 2.092, 18.269], [8.385, 1.612, 14.424], [7.119, 4.511, 19.507], [3.383, 4.806, 19.524], [3.542, 9.917, 19.483], [7.035, 5.818, 23.214], [3.536, 5.819, 23.214], [5.496, 0.581, 19.39], [8.785, 6.968, 23.635], [5.285, 9.773, 23.567], [-0.016, 3.269, 18.117], [1.784, 4.526, 23.589], [5.287, 3.15, 22.121], [2.134, 8.471, 16.429], [7.098, 2.943, 18.123], [0.369, 0.759, 17.612], [0.036, 5.818, 23.213], [10.168, 0.01, 13.841], [3.534, 4.558, 21.635], [0.037, 0.562, 23.203], [3.666, 8.177, 18.389], [-0.132, 8.682, 17.903], [8.648, 0.594, 19.061], [0.035, 4.56, 21.633], [5.286, 4.527, 23.588], [7.036, 4.56, 21.634], [5.707, 6.028, 13.827], [0.036, 2.037, 21.824], [8.789, 9.771, 23.568], [1.785, 6.968, 23.633], [2.722, 5.698, 17.574], [3.536, 7.282, 21.818], [0.035, 7.282, 21.816], [8.786, 8.397, 22.1], [5.265, 3.421, 19.948], [5.378, 1.828, 16.262], [1.788, 3.151, 22.12], [8.787, 1.711, 23.642], [7.036, 7.281, 21.817], [7.038, 2.036, 21.825], [1.753, 5.991, 19.814], [1.77, 3.026, 16.195], [8.766, 7.212, 18.377], [5.289, 1.711, 23.642], [1.787, 9.773, 23.568], [1.679, 8.697, 19.831], [7.516, 7.028, 15.487], [3.531, 9.807, 21.615], [3.897, 6.564, 12.4], [3.438, 0.823, 18.019], [1.97, 3.768, 12.768], [7.617, 4.928, 14.76], [0.22, 9.764, 15.852], [3.633, 7.72, 14.223], [2.68, 4.56, 16.05], [9.78, 5.23, 14.564], [8.81, 5.924, 19.886], [8.789, 0.579, 16.073], [6.91, 0.655, 13.569], [8.608, 3.109, 15.78], [2.944, 3.202, 11.325], [6.443, 8.712, 13.33], [6.521, 3.083, 14.286], [5.44, 7.303, 18.171], [-0.048, 6.133, 17.947], [5.919, 7.598, 14.81], [5.377, 8.656, 20.019], [7.184, 5.938, 18.026], [5.063, 6.646, 16.547], [1.703, 0.687, 19.796], [4.882, 9.091, 15.847], [10.385, 4.35, 12.651]]}, "run_times": ["melt and quench of 2 cells with the learned potential PET-MAD, 64 runs (168 atoms): 2,389 to 7,216 s each on 4 vCPUs (AMD EPYC, Intel Xeon).", "r²SCAN relaxation, 128 runs (168 atoms): 129 to 948 s each on 16 vCPUs (AMD EPYC, Intel Xeon).", "HSE06 single point, 4 runs (168 atoms): 418 to 875 s each on 16 vCPUs (AMD EPYC, Intel Xeon)."]}